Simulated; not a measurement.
{"formula": "BiSc6O12", "space_group": "R-3", "property": "shifts of the vibrations at Γ with pressure", "method": {"name": "harmonic modes at Γ, from force constants by displacements in r²SCAN, in cells with 2% less and more volume, with the shape and atoms relaxed, in the same magnetic order", "program": "The DFT code, with our own scripts for the modes and their slopes", "known_error": "In our only test on a metal, Sb, the slope was nearly twice the measured one, while in 14 insulators without moments, half of 62 measured slopes, all under 10 cm⁻¹ per GPa, were met within 0.4."}, "notes": ["A Grüneisen parameter is −d ln ν/d ln V, and a slope is that times the frequency over the bulk modulus, both at zero pressure and 0 K.", "In our tests, two codes' Grüneisen parameters differed by up to 0.15 for lines above 170 cm⁻¹, and mostly by up to 0.4 for those from 90 to 150, and none under 90 was compared. For a line near 90 cm⁻¹ that pressure softens fast, they were −5.9 and −4.4.", "In our tests on 20 non-magnetic metals in r²SCAN, 1.5 times the k-points along each axis changed the highest line's Grüneisen parameter by 3% or less in 18, and by 10 and 14% in the other two.", "The k-points can move a metal's low modes far: in our tests a denser mesh raised one by half in one metal, and made a large imaginary one real in another.", "The vibrations are calculated without spin–orbit coupling, which can shift them with such heavy atoms.", "The remaining notes are on the crystal's structure and ground state.", "r²SCAN can give a metal moments that are too large, or that the real one lacks, and can choose the wrong order."], "caution": "Some of these results are doubtful; see the notes after them.", "values": {"highest_mode_slope_cm-1_per_GPa": 7.8, "highest_mode_gruneisen_parameter": 1.85, "least_gruneisen_parameter_of_modes_from_50_cm-1": null, "modes": [{"frequency_cm-1": 124, "symmetry": "Eu", "allowed_in": "infrared", "gruneisen_parameter": null, "slope_cm-1_per_GPa": null, "kinetic_energy_and_motion": "O 47%, Sc 35%, Bi 18%"}, {"frequency_cm-1": 125, "symmetry": "Ag", "allowed_in": "Raman", "gruneisen_parameter": null, "slope_cm-1_per_GPa": null, "kinetic_energy_and_motion": "Sc 69%, O 31%"}, {"frequency_cm-1": 146, "symmetry": "Au", "allowed_in": "infrared", "gruneisen_parameter": 0.7, "slope_cm-1_per_GPa": 0.7, "kinetic_energy_and_motion": "Bi 46%, O 37%, Sc 17%"}, {"frequency_cm-1": 152, "symmetry": "Eg", "allowed_in": "Raman", "gruneisen_parameter": 0.8, "slope_cm-1_per_GPa": 0.8, "kinetic_energy_and_motion": "Sc 66%, O 34%"}, {"frequency_cm-1": 166, "symmetry": "Eu", "allowed_in": "infrared", "gruneisen_parameter": -0.7, "slope_cm-1_per_GPa": -0.8, "kinetic_energy_and_motion": "Sc 39%, O 33%, Bi 28%"}, {"frequency_cm-1": 170, "symmetry": "Au", "allowed_in": "infrared", "gruneisen_parameter": 1.13, "slope_cm-1_per_GPa": 1.2, "kinetic_energy_and_motion": "Sc 71%"}, {"frequency_cm-1": 200, "symmetry": "Ag", "allowed_in": "Raman", "gruneisen_parameter": 2.15, "slope_cm-1_per_GPa": 2.8, "kinetic_energy_and_motion": "Sc 66%, O 34%"}, {"frequency_cm-1": 213, "symmetry": "Eu", "allowed_in": "infrared", "gruneisen_parameter": -0.85, "slope_cm-1_per_GPa": -1.2, "kinetic_energy_and_motion": "Sc 70%, O 29%"}, {"frequency_cm-1": 218, "symmetry": "Eg", "allowed_in": "Raman", "gruneisen_parameter": 2.67, "slope_cm-1_per_GPa": 3.7, "kinetic_energy_and_motion": "Sc 75%, O 25%"}, {"frequency_cm-1": 243, "symmetry": "Ag", "allowed_in": "Raman", "gruneisen_parameter": 0.64, "slope_cm-1_per_GPa": 1.0, "kinetic_energy_and_motion": "Sc 79%, O 21%"}, {"frequency_cm-1": 252, "symmetry": "Au", "allowed_in": "infrared", "gruneisen_parameter": 1.3, "slope_cm-1_per_GPa": 2.1, "kinetic_energy_and_motion": "O 54%, Sc 43%"}, {"frequency_cm-1": 266, "symmetry": "Eg", "allowed_in": "Raman", "gruneisen_parameter": 2.59, "slope_cm-1_per_GPa": 4.4, "kinetic_energy_and_motion": "Sc 51%, O 49%"}, {"frequency_cm-1": 281, "symmetry": "Eu", "allowed_in": "infrared", "gruneisen_parameter": 2.61, "slope_cm-1_per_GPa": 4.7, "kinetic_energy_and_motion": "Sc 64%, O 21%"}, {"frequency_cm-1": 283, "symmetry": "Eg", "allowed_in": "Raman", "gruneisen_parameter": null, "slope_cm-1_per_GPa": null, "kinetic_energy_and_motion": "O 62%, Sc 38%"}, {"frequency_cm-1": 290, "symmetry": "Ag", "allowed_in": "Raman", "gruneisen_parameter": null, "slope_cm-1_per_GPa": null, "kinetic_energy_and_motion": "Sc 58%, O 42%"}, {"frequency_cm-1": 320, "symmetry": "Au", "allowed_in": "infrared", "gruneisen_parameter": 1.37, "slope_cm-1_per_GPa": 2.8, "kinetic_energy_and_motion": "Sc 65%, O 34%; stretches Sc–O"}, {"frequency_cm-1": 331, "symmetry": "Eg", "allowed_in": "Raman", "gruneisen_parameter": 0.55, "slope_cm-1_per_GPa": 1.2, "kinetic_energy_and_motion": "O 58%, Sc 42%; stretches Sc–O"}, {"frequency_cm-1": 342, "symmetry": "Au", "allowed_in": "infrared", "gruneisen_parameter": 0.65, "slope_cm-1_per_GPa": 1.4, "kinetic_energy_and_motion": "O 62%, Sc 37%"}, {"frequency_cm-1": 349, "symmetry": "Eu", "allowed_in": "infrared", "gruneisen_parameter": 1.0, "slope_cm-1_per_GPa": 2.2, "kinetic_energy_and_motion": "O 83%, Sc 17%; stretches Sc–O"}, {"frequency_cm-1": 354, "symmetry": "Ag", "allowed_in": "Raman", "gruneisen_parameter": 0.78, "slope_cm-1_per_GPa": 1.8, "kinetic_energy_and_motion": "O 86%"}, {"frequency_cm-1": 379, "symmetry": "Eu", "allowed_in": "infrared", "gruneisen_parameter": 1.15, "slope_cm-1_per_GPa": 2.8, "kinetic_energy_and_motion": "O 86%; stretches Sc–O"}, {"frequency_cm-1": 389, "symmetry": "Eg", "allowed_in": "Raman", "gruneisen_parameter": 1.09, "slope_cm-1_per_GPa": 2.7, "kinetic_energy_and_motion": "O 82%, Sc 18%"}, {"frequency_cm-1": 416, "symmetry": "Au", "allowed_in": "infrared", "gruneisen_parameter": 1.84, "slope_cm-1_per_GPa": 4.9, "kinetic_energy_and_motion": "O 89%; stretches Sc–O"}, {"frequency_cm-1": 421, "symmetry": "Au", "allowed_in": "infrared", "gruneisen_parameter": 1.04, "slope_cm-1_per_GPa": 2.8, "kinetic_energy_and_motion": "O 85%; stretches Sc–O"}, {"frequency_cm-1": 422, "symmetry": "Eu", "allowed_in": "infrared", "gruneisen_parameter": 1.68, "slope_cm-1_per_GPa": 4.5, "kinetic_energy_and_motion": "O 79%, Sc 20%; stretches Sc–O"}, {"frequency_cm-1": 433, "symmetry": "Eg", "allowed_in": "Raman", "gruneisen_parameter": 1.35, "slope_cm-1_per_GPa": 3.8, "kinetic_energy_and_motion": "O 93%; stretches Sc–O"}, {"frequency_cm-1": 435, "symmetry": "Ag", "allowed_in": "Raman", "gruneisen_parameter": 1.23, "slope_cm-1_per_GPa": 3.4, "kinetic_energy_and_motion": "O 96%; stretches Sc–O"}, {"frequency_cm-1": 454, "symmetry": "Ag", "allowed_in": "Raman", "gruneisen_parameter": 0.83, "slope_cm-1_per_GPa": 2.4, "kinetic_energy_and_motion": "O 96%; stretches Sc–O"}, {"frequency_cm-1": 504, "symmetry": "Ag", "allowed_in": "Raman", "gruneisen_parameter": 1.45, "slope_cm-1_per_GPa": 4.7, "kinetic_energy_and_motion": "O 96%; stretches Sc–O"}, {"frequency_cm-1": 514, "symmetry": "Au", "allowed_in": "infrared", "gruneisen_parameter": 1.25, "slope_cm-1_per_GPa": 4.1, "kinetic_energy_and_motion": "O 98%; stretches Sc–O"}, {"frequency_cm-1": 519, "symmetry": "Eg", "allowed_in": "Raman", "gruneisen_parameter": 2.72, "slope_cm-1_per_GPa": 9.1, "kinetic_energy_and_motion": "O 99%; stretches Bi–O and Sc–O"}, {"frequency_cm-1": 537, "symmetry": "Eu", "allowed_in": "infrared", "gruneisen_parameter": 1.16, "slope_cm-1_per_GPa": 4.0, "kinetic_energy_and_motion": "O 97%; stretches Sc–O"}, {"frequency_cm-1": 589, "symmetry": "Au", "allowed_in": "infrared", "gruneisen_parameter": 1.27, "slope_cm-1_per_GPa": 4.8, "kinetic_energy_and_motion": "O 97%; stretches Bi–O and Sc–O"}, {"frequency_cm-1": 610, "symmetry": "Eu", "allowed_in": "infrared", "gruneisen_parameter": 1.55, "slope_cm-1_per_GPa": 6.0, "kinetic_energy_and_motion": "O 96%; stretches Bi–O and Sc–O"}, {"frequency_cm-1": 619, "symmetry": "Eg", "allowed_in": "Raman", "gruneisen_parameter": 1.13, "slope_cm-1_per_GPa": 4.5, "kinetic_energy_and_motion": "O 98%; stretches Sc–O"}, {"frequency_cm-1": 659, "symmetry": "Ag", "allowed_in": "Raman", "gruneisen_parameter": 1.85, "slope_cm-1_per_GPa": 7.8, "kinetic_energy_and_motion": "O 99%; stretches Bi–O and Sc–O"}], "bulk_modulus_GPa": 156, "percent_change_of_axes_for_1_percent_of_volume": {"a": 0.33, "c": 0.34}}, "structure": {"cell": {"a": 9.409, "c": 8.756}, "sites": [["Bi", "3a", 0, 0, 0], ["Sc", "18f", 0.0328, 0.2478, 0.642], ["O", "18f", 0.0246, 0.202, 0.8799], ["O", "18f", 0.0253, 0.2124, 0.3925]], "relaxed_in": "r²SCAN", "starting_structure": "a calculated one from the Alexandria database"}, "ground_state": {"method": "r²SCAN", "program": "dft", "energy_above_hull_meV_per_atom": 73, "magnetic_order": "ferromagnetic", "kind_of_order_is_decided_in_this_method": false}, "notes_on_the_results": {"notes": ["The lines at 124, 125, 283 and 290 cm⁻¹ move too unevenly on the two sides to have a single slope. Squeezing and stretching give Grüneisen parameters of 3.42 and 0.74 at 124 cm⁻¹; 1.39 and −4.67 at 125 cm⁻¹; −0.69 and 0.11 at 283 cm⁻¹; 2.65 and 1.27 at 290 cm⁻¹. Any other figure for such a line is the mean of the two sides', and counts as no value.", "If it's really a metal, free electrons largely hide the infrared lines.", "A separate calculation of its harmonic spectrum, by frozen waves, found no imaginary mode at its own wavevectors.", "The remaining notes are on the crystal's structure and ground state.", "The magnetic order is undecided, since the lowest states are too close to rank with confidence.", "The ground state's Fermi level lies about 0.2 eV below a gap of about 2.8 eV, with 1 hole between them for every 19 atoms. The crystal's carriers and moments are those of holes in its anions' p bands. A functional without exact exchange spreads such holes too far, and so can a hybrid on the same symmetric structure. A real crystal would probably trap them, on single anions or in bonds between two, and not be a magnetic metal."]}, "run_times": {"this_property": ["r²SCAN relaxation in a fixed cell, 5 runs (19 atoms, 448 k-points, spin-polarised): from 32 s (2 steps) to 58 s (5 steps) on 16 vCPUs (AMD EPYC), summing to 3.8 min.", "r²SCAN finite-difference Γ-point phonons with their ground state, 3 runs (19 atoms, 448 k-points, spin-polarised): 47 to 94 min each on 16 vCPUs (Intel Xeon), summing to 3.2 h.", "Together these used 52 vCPU-hours."]}}